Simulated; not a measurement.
{"formula": "AlP", "space_group": "P6_3/mmc", "property": "plasma frequency and Fermi velocity", "method": {"name": "r²SCAN", "program": "The DFT code and BoltzTraP2 26.3.1", "known_error": "In our tests on 28 metals, its plasma frequencies missed the measured ones by 13% in the median and were mostly too high, most of all in the magnets Fe and FeSn, at 1.7 and 2.6 times the measured."}, "notes": ["BoltzTraP2 interpolated the bands from 259 irreducible k-points. The sums over the Fermi surface are at 300 K, without spin–orbit coupling. The plasma frequency is Drude's, unscreened. All electrons are taken to have one mean free path λ, which isn't calculated. Correlations that make electrons heavier are left out."], "structure": {"cell": {"a": 3.598, "c": 5.705}, "sites": [["Al", "2a", 0, 0, 0], ["P", "2c", "1/3", "2/3", 0.25]], "relaxed_in": "r²SCAN", "starting_structure": "a calculated one from the Materials Cloud three-dimensional crystals database, as copied in the data set Massive Atomic Diversity"}, "values": {"plasma_frequency_eV": 3.1, "rms_fermi_velocity_1e5_m_per_s": 7.81, "resistivity_times_mean_free_path_1e-16_ohm_m2": 43.9, "lowest_plasma_frequency_eV": 2.75, "highest_plasma_frequency_eV": 3.7, "resistivity_times_mean_free_path_along_best_axis_1e-16_ohm_m2": 31.3, "resistivity_times_mean_free_path_along_worst_axis_1e-16_ohm_m2": 55.1}, "ground_state": {"method": "r²SCAN", "program": "dft", "energy_above_hull_meV_per_atom": 309, "magnetic_order": "none"}, "notes_on_the_results": {"notes": ["The plasma frequency is 2.75 eV in the ab plane and 3.70 along c, with a root mean square of 3.10.", "The resistivity times λ is 55.1 × 10⁻¹⁶ Ω m² in the ab plane and 31.3 along c, with a harmonic mean of 43.9.", "The remaining notes are on the crystal's structure and ground state.", "The crystal lies 309 meV per atom above another structure of this formula, a measured one (COD 9008831) in space group F-43m."]}, "run_times": {"this_property": ["r²SCAN single point with band energies, 3 runs (4 atoms, 847 k-points): from 2 s (bands at 105 k-points) to 4 s (bands at 259 k-points) on 4 vCPUs (AMD EPYC), summing to 9 s.", "BoltzTraP2, band interpolation and Boltzmann transport, 2 runs (4 atoms, 5 bands): 8 s (259 irreducible k-points) and 10 s (105 irreducible k-points) on 4 vCPUs (AMD EPYC).", "Together these used 1.8 vCPU-minutes."]}}